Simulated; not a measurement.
{"formula": "La3AlCrS7", "space_group": "P2_1", "property": "surface energy and band edges", "of": {"face": "(1 0 0)", "termination": "La, with LaS2 at 0.65 Å beneath it as cut"}, "method": {"name": "r²SCAN on a slab, with HSE06 for the band edges that are marked so", "program": "dft", "known_error": "Magnets with a gap are untested, and on ten faces of other crystals ionisation energies were on average 0.8 eV too low in r²SCAN and 0.4 eV off in HSE06, and up to 1.7 and 1.1 too low."}, "notes": ["The slab was started in the crystal's magnetic order, and no other was tried at the face.", "The moments are sizes, for each element's outermost atoms, however deep those lie. Each is within a sphere whose radius is about 0.4 of its atom's shortest bond, so a change in that bond at the face changes the value by that alone.", "The cut isn't flat, but goes round some atoms.", "The cut breaks 14.9 La–S (2.88 to 3.30 Å) bonds per nm², for the two new faces together.", "The slab's atoms weren't shaken in DFT, so any distortion that orders the orbitals at the face may have been missed. In our tests with a U on six faces whose ions have a choice of orbitals, shaking lowered two surface energies, by 12 and 23%.", "The slab is bare and stoichiometric. A learned potential (PET-OMat) chose its cut and starting positions, from which r²SCAN relaxed it, with its middle held. A reconstruction may have been missed.", "The remaining notes are on the crystal's structure and ground state.", "r²SCAN can choose the wrong magnetic order, or give one to a crystal that really has none."], "caution": "The crystal's structure or ground state is in some doubt; see the notes after the results.", "structure": {"cell": {"a": 10.283, "b": 6.082, "c": 17.649, "beta": 90.1}, "sites": [["La", "2a", 0.0046, 0, 0.131], ["La", "2a", 0.0548, 0.4975, 0.3178], ["La", "2a", 0.2017, 0.4884, 0.5634], ["La", "2a", 0.3012, 0.9906, 0.9368], ["La", "2a", 0.4429, 0.9922, 0.1811], ["La", "2a", 0.4902, 0.4922, 0.3674], ["Al", "2a", 0.2483, 0.9126, 0.4178], ["Al", "2a", 0.2502, 0.4144, 0.0836], ["Cr", "2a", 0.2493, 0.2779, 0.7512], ["Cr", "2a", 0.2503, 0.7775, 0.7497], ["S", "2a", 0.0598, 0.4958, 0.7077], ["S", "2a", 0.0611, 0.7654, 0.4606], ["S", "2a", 0.0922, 0.9951, 0.8248], ["S", "2a", 0.0972, 0.2673, 0.0074], ["S", "2a", 0.218, 0.2694, 0.1996], ["S", "2a", 0.2233, 0.0322, 0.6392], ["S", "2a", 0.2473, 0.2773, 0.4169], ["S", "2a", 0.2471, 0.7785, 0.0834], ["S", "2a", 0.2801, 0.5316, 0.8617], ["S", "2a", 0.2818, 0.7684, 0.3022], ["S", "2a", 0.4057, 0.7684, 0.4911], ["S", "2a", 0.4098, 0.5579, 0.6786], ["S", "2a", 0.4379, 0.0584, 0.7941], ["S", "2a", 0.4391, 0.2697, 0.0425]], "relaxed_in": "r²SCAN", "starting_structure": "a calculated one from the Materials Project", "slab": {"atoms": 144, "thickness_A": 30.8, "surface_cell": {"a": 6.08, "b": 17.65, "gamma": 90.0}}}, "values": {"surface_energy_J_per_m2": 0.74, "ionisation_energy_eV": 2.99, "electron_affinity_eV": 2.29, "ionisation_energy_hse06_eV": 3.8, "electron_affinity_hse06_eV": 1.74, "gap_at_face_eV": 0.7, "tensile_surface_stress_averaged_over_directions_N_per_m": -0.1, "outer_atoms_move_out_from_slab_middle_A": {"La": -0.43}, "moment_within_spheres_of_topmost_atoms_μB": {"Cr": 3.25}, "their_moment_within_spheres_in_the_crystal_μB": {"Cr": 3.27}}, "ground_state": {"method": "r²SCAN", "program": "dft", "energy_above_hull_meV_per_atom": 0, "magnetic_order": "ferrimagnetic", "kind_of_order_is_decided_in_this_method": false}, "notes_on_the_results": {"notes": ["Another cut of this face gives 0.74 J/m².", "The remaining notes are on the crystal's structure and ground state.", "The crystal's relaxation began in space group P6_3 with 24 atoms in the primitive cell, and didn't keep that symmetry.", "The magnetic order is undecided, since the states that were compared may fill their orbitals differently. Its opposed Cr moments are equal, as in an antiferromagnet, and it counts as ferrimagnetic only because no symmetry relates their sites.", "Against the structure on which the magnetic orders were first compared, the lowest one's relaxation shifts atoms by up to 0.22 Å.", "Without a U, the gap in r²SCAN of a compound with moments on an open d shell can be several times too narrow."]}, "run_times": {"this_property": ["The learned potential PET-OMat, first guess at the structure, which DFT may not use (48 atoms): 14 s on 4 vCPUs (Intel Xeon).", "The learned potential PET-OMat, screening and relaxations of candidate slabs, 5 runs: from 2.4 min (at most 96 atoms, 1 face) to 9.5 min (at most 200 atoms, 5 faces) on 16 vCPUs (AMD EPYC), summing to 24 min.", "r²SCAN relaxation in a fixed cell, 8 runs (spin-polarised, cell with vacuum): from 3.3 min (96 atoms, 12 k-points, 5 steps) to 13 min (96 atoms, 8 k-points, 8 steps) on 16 vCPUs, summing to 49 min.", "r²SCAN relaxation in a fixed cell, 4 runs (144 atoms, 8 k-points, spin-polarised, cell with vacuum): from 4.1 min (6 steps) to 11 min (7 steps) on 32 vCPUs, summing to 24 min.", "r²SCAN single point, 20 runs (spin-polarised): from 18 s (48 atoms, 6 k-points, cell with vacuum) to 9.3 min (144 atoms, 10 k-points, cell with vacuum) on 16 vCPUs, summing to 49 min.", "r²SCAN single point (144 atoms, 10 k-points, spin-polarised, cell with vacuum): 2.5 min on 32 vCPUs (AMD EPYC).", "r²SCAN single point with band energies, 7 runs (spin-polarised): from 42 s (48 atoms, 6 k-points, bands at 1 k-point) to 20 min (144 atoms, 10 k-points, bands at 14 k-points, cell with vacuum) on 16 vCPUs (Intel Xeon), summing to 72 min.", "r²SCAN single point with band energies (144 atoms, 10 k-points, bands at 10 k-points, spin-polarised, cell with vacuum): 8.6 min on 32 vCPUs (AMD EPYC).", "HSE06 single point with band energies (48 atoms, 6 k-points, bands at 5 k-points, spin-polarised): 4.1 min on 32 vCPUs (Intel Xeon).", "HSE06 single point, 6 runs (spin-polarised, cell with vacuum): from 7.9 min (48 atoms, 6 k-points) to 26 min (96 atoms, 3 k-points) on 16 vCPUs, summing to 75 min.", "Together these used 92 vCPU-hours.", "These runs were for 6 cuts of its faces together."]}}